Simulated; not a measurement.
{"material": "amorphous SiO₂/largely crystalline HfO₂ with an oxide layer of Nb, at 10.9×10¹⁴ cations/cm²", "family": "thinner and thicker dipole layers between amorphous silica and largely crystalline hafnia", "design": {"dopant": "Nb", "codopant": null, "share": 50, "cations": 12}, "added_cations_1e14_per_cm2": {"Nb": 10.88}, "method": "Learned potentials made this structure. NEP89 quenched the two films, and PET-MAD relaxed them, and then, with every mass set to 25 u, melted the middle of the stack at 5000 K, held it at 3200 K for 4.5 ps, cooled it to 1400 K in 9 ps and then to 100 K, and relaxed it. r²SCAN at 500 eV (PAW, Γ point, dipole correction) then relaxed it for up to 12 steps, towards 0.12 eV/Å. Atoms tagged 0 stayed where the potentials put them, and those tagged 2 moved as one body. The undoped stacks' and crystalline oxides' values were calculated beforehand in the DFT code, with the same PAW files. A threshold shift is the vacuum step of a blank, which is the same stack with a layer of HfO₂, less this stack's. The blank's layer has as many cations as this one. What HSE06 adds to the blank is taken from a blank with eight. No cell was tested for whether bonds still join the silica to the hafnia.", "check_against_measurements": "At this dose the method failed its check. With La, Al and Y, mean shifts from the blank were 0.37 V off, where predicting no shift gives 0.29, though the three came out in the measured order. From the stack with no layer, which wasn't the check's zero, they were 0.20 V off. The measured values were interpolated or scaled from other doses, and the other elements and quantities are unchecked at this one. No measured shift was compared for Nb.", "limits": "There is no silicon channel, gate metal or fixed charge, and the layer was put at the interface by hand. The potentials have no explicit long-range electrostatics. PET-MAD's energies favour large dipoles more than r²SCAN's do, so it probably exaggerates differences between layers. The slab's free faces can set its gap. The melt's height is fixed by an assumed volume for each oxide, which the added thickness mostly repeats.", "note": "This is one small glass. Its step scatters from glass to glass by 0.6 to 1.2 V, depending on the layer, so only the mean of many is a prediction. A state's shares are as the DFT code divides it among the atoms, and another division would give other shares.", "zero_of_the_shifts": "The blank only adds HfO₂ to HfO₂, which should shift nothing, yet its vacuum step lies 0.41 ± 0.05 V from that of the stack with no layer, for an unknown cause. So the zero of these shifts is unsure by about that much, and those from the blank were mostly more negative than the measured ones.", "threshold_shift_of_all_cells_V": {"mean": -0.447, "standard_error": 0.063, "cells": 127, "mean_from_the_stack_with_no_layer": -0.03}, "r2SCAN": {"vacuum_step_hafnia_less_silica_eV": -2.076, "slab_gap_eV": 3.053, "highest_filled_state_shares": {"O": 0.95, "Si": 0.0, "Hf": 0.04, "Nb": 0.01}, "lowest_empty_state_shares": {"O": 0.31, "Si": 0.0, "Hf": 0.04, "Nb": 0.65}, "threshold_shift_V": 0.527, "largest_force_left_eV_per_angstrom": 0.078, "dopants": {"Nb": {"effective_coordination_number": 4.99, "oxygen_bond_angstrom": 1.941, "share_of_its_oxygens_on_Si": 0.34, "share_of_its_oxygens_on_Hf": 0.4}}, "Si_O_Si_bridges": 40, "oxygens_on_one_Si": 16, "O_O_bonds": 0}, "structure_from_the_learned_potentials": {"cell_angstrom": [10.5, 10.5, 32.0], "elements": "O Si O Si O O O Si O O Si Si O O Si Si O Si O Si O O O O O O Si O O Si Si O Si O O O O O O O O O Si O Si Si Si Si O O O O O O O O Si Si O O O O Si Si O O Si O O O O Si O O Hf O Hf O O O O O O O Hf Hf O Hf O O O O O O O O O O O Hf O Hf O O O Hf Hf O Hf O Hf O O O O Hf O O O O O Hf Hf Hf O Hf O Hf O O O O O Hf Hf O Hf Hf Hf O Hf O Hf O O O Nb O Nb O Nb O O O O O O O O O Nb O O Nb O O O Nb Nb O O O O O O Nb O O Nb Nb O O O Nb O Nb", "tags": "100110101110011100010110001110011100100000011001011110001000101100111110121121111111111222122111222222212111222122212121222111112221211222211122111111111111111111111111111111111111111111", "positions_angstrom": [[8.647, 4.787, 13.339], [8.084, 5.656, 6.867], [2.458, 1.23, 8.063], [0.771, 1.695, 12.106], [4.125, 6.138, 10.183], [4.621, 7.228, 5.772], [2.555, 3.113, 10.077], [8.967, 0.831, 7.451], [4.1, 7.068, 12.617], [7.591, 9.877, 10.787], [3.042, 3.455, 11.586], [7.81, 8.662, 7.069], [7.625, 8.585, 8.702], [8.472, 7.214, 10.71], [3.18, 6.374, 11.487], [6.525, 9.139, 9.806], [8.011, 5.58, 8.496], [2.859, 3.557, 6.034], [8.404, 7.239, 6.54], [8.502, 8.679, 11.443], [5.014, 1.647, 7.51], [7.734, 8.29, 12.82], [9.976, 2.685, 12.181], [6.356, 9.006, 6.437], [0.539, 3.223, 8.232], [4.599, 8.04, 8.235], [5.985, 2.469, 11.532], [9.212, 4.724, 10.706], [4.008, 2.859, 17.234], [5.016, 5.669, 6.186], [3.93, 6.607, 8.662], [5.966, 1.181, 12.495], [1.246, 7.39, 9.498], [2.626, 4.952, 11.988], [9.648, 1.973, 6.503], [4.716, 5.544, 7.764], [0.893, 0.922, 10.684], [10.43, 6.488, 9.219], [6.643, 5.344, 6.102], [5.637, 10.237, 9.025], [2.336, 6.854, 8.42], [2.965, 3.714, 7.646], [6.07, 1.26, 8.657], [7.36, 3.244, 11.779], [5.989, 0.458, 13.934], [10.417, 3.417, 6.713], [4.815, 8.59, 6.706], [10.256, 5.772, 17.355], [9.85, 0.458, 8.746], [9.944, 9.382, 11.242], [5.129, 1.191, 15.07], [2.151, 2.448, 12.479], [1.882, 7.222, 10.997], [3.967, 4.629, 5.439], [7.546, 1.38, 8.01], [0.984, 8.976, 9.311], [6.402, 7.491, 16.106], [3.644, 0.997, 6.921], [3.87, 9.921, 6.491], [9.304, 4.615, 6.482], [4.631, 3.308, 11.789], [1.226, 3.705, 5.73], [8.98, 6.014, 9.756], [8.832, 3.846, 11.997], [8.76, 9.914, 6.664], [3.258, 1.998, 5.674], [0.12, 10.185, 9.959], [5.78, 8.177, 10.89], [5.946, 2.154, 9.959], [5.168, 1.806, 19.461], [0.749, 0.51, 13.231], [2.073, 2.758, 8.598], [9.834, 7.375, 20.812], [3.209, 9.099, 24.739], [8.495, 3.766, 21.315], [8.446, 7.73, 22.907], [1.456, 7.984, 25.024], [1.272, 7.696, 22.784], [0.511, 4.361, 17.69], [3.034, 3.341, 19.932], [1.808, 6.236, 20.624], [8.554, 5.19, 22.796], [4.971, 2.268, 22.587], [4.843, 10.117, 22.543], [3.129, 0.788, 22.433], [3.01, 6.565, 22.426], [2.11, 9.573, 16.001], [10.207, 0.072, 26.127], [8.456, 4.169, 26.553], [4.955, 4.168, 26.561], [1.388, 1.664, 18.312], [8.458, 1.363, 26.502], [1.459, 9.423, 26.551], [2.894, 0.792, 20.486], [5.222, 8.632, 16.292], [1.499, 5.177, 22.99], [10.206, 9.099, 24.738], [8.455, 9.421, 26.553], [4.956, 6.612, 26.504], [3.208, 5.319, 26.129], [10.204, 1.322, 24.543], [3.209, 0.068, 26.13], [1.454, 6.613, 26.496], [8.419, 2.411, 22.925], [1.453, 1.364, 26.5], [10.356, 0.814, 22.503], [10.283, 6.203, 22.49], [3.724, 4.774, 21.837], [6.707, 0.07, 26.13], [3.209, 3.849, 24.739], [8.455, 2.733, 25.027], [6.495, 10.169, 20.803], [6.703, 3.85, 24.74], [3.208, 1.322, 24.547], [4.957, 9.42, 26.557], [1.725, 3.923, 21.401], [6.701, 6.573, 24.548], [8.472, 10.379, 22.539], [6.704, 9.101, 24.737], [1.628, 2.438, 22.763], [10.206, 6.571, 24.543], [8.455, 7.984, 25.027], [6.705, 5.318, 26.131], [7.183, 1.31, 18.866], [6.489, 4.611, 21.698], [8.443, 8.999, 21.087], [6.743, 7.672, 20.913], [0.033, 0.402, 19.28], [1.459, 4.171, 26.553], [3.208, 6.572, 24.546], [4.96, 1.363, 26.506], [4.988, 7.398, 22.741], [8.458, 6.61, 26.497], [5.013, 3.553, 20.792], [6.885, 6.375, 22.506], [10.208, 3.847, 24.738], [4.957, 7.982, 25.028], [1.458, 2.733, 25.026], [10.208, 5.319, 26.126], [10.353, 4.543, 21.143], [6.728, 1.079, 22.391], [2.619, 7.532, 17.311], [4.956, 2.732, 25.03], [6.705, 1.324, 24.546], [7.877, 8.179, 16.053], [9.355, 1.903, 18.21], [0.915, 0.276, 15.064], [1.508, 9.161, 18.921], [0.778, 8.297, 16.896], [0.049, 9.688, 21.002], [8.456, 9.975, 15.991], [6.34, 6.672, 17.49], [7.174, 2.262, 20.748], [7.472, 0.027, 14.466], [10.28, 9.136, 15.234], [5.243, 9.514, 13.567], [6.437, 4.673, 16.051], [4.261, 3.85, 14.57], [9.79, 3.52, 15.518], [10.305, 1.847, 20.804], [3.869, 8.886, 17.533], [7.264, 0.131, 17.229], [0.164, 6.982, 18.424], [1.144, 7.976, 20.356], [3.16, 8.304, 21.159], [6.148, 6.961, 14.571], [1.532, 1.908, 15.77], [0.14, 2.605, 16.989], [8.139, 4.257, 15.106], [8.136, 4.768, 19.54], [9.762, 1.01, 15.788], [5.425, 4.762, 19.24], [4.753, 8.689, 19.189], [3.709, 0.221, 17.708], [0.29, 6.644, 16.055], [3.376, 1.816, 18.701], [6.935, 2.966, 17.77], [8.571, 10.385, 19.595], [5.23, 3.044, 15.712], [6.902, 4.896, 18.145], [8.709, 5.379, 16.95], [9.999, 9.617, 17.596], [1.519, 10.372, 22.968], [5.805, 7.913, 12.898], [7.198, 2.769, 14.739], [5.083, 8.799, 21.093]]}, "structure_after_r2SCAN": {"cell_angstrom": [10.5, 10.5, 32.0], "elements": "O Si O Si O O O Si O O Si Si O O Si Si O Si O Si O O O O O O Si O O Si Si O Si O O O O O O O O O Si O Si Si Si Si O O O O O O O O Si Si O O O O Si Si O O Si O O O O Si O O Hf O Hf O O O O O O O Hf Hf O Hf O O O O O O O O O O O Hf O Hf O O O Hf Hf O Hf O Hf O O O O Hf O O O O O Hf Hf Hf O Hf O Hf O O O O O Hf Hf O Hf Hf Hf O Hf O Hf O O O Nb O Nb O Nb O O O O O O O O O Nb O O Nb O O O Nb Nb O O O O O O Nb O O Nb Nb O O O Nb O Nb", "tags": "100110101110011100010110001110011100100000011001011110001000101100111110121121111111111222122111222222212111222122212121222111112221211222211122111111111111111111111111111111111111111111", "positions_angstrom": [[8.587, 4.843, 13.342], [8.084, 5.656, 6.867], [2.458, 1.23, 8.063], [0.621, 1.714, 12.128], [4.12, 6.132, 10.184], [4.621, 7.228, 5.772], [2.51, 3.095, 10.089], [8.967, 0.831, 7.451], [4.07, 7.085, 12.608], [7.593, 9.873, 10.789], [2.947, 3.436, 11.61], [7.81, 8.662, 7.069], [7.625, 8.585, 8.702], [8.432, 7.195, 10.714], [3.163, 6.372, 11.478], [6.528, 9.146, 9.801], [8.011, 5.58, 8.496], [2.859, 3.557, 6.034], [8.404, 7.239, 6.54], [8.479, 8.657, 11.448], [5.014, 1.647, 7.51], [7.694, 8.298, 12.829], [9.798, 2.664, 12.189], [6.356, 9.006, 6.437], [0.539, 3.223, 8.232], [4.599, 8.04, 8.235], [5.934, 2.498, 11.523], [9.21, 4.729, 10.712], [3.849, 2.919, 17.229], [5.016, 5.669, 6.186], [3.93, 6.607, 8.662], [6.072, 1.222, 12.494], [1.243, 7.391, 9.493], [2.607, 4.956, 11.99], [9.648, 1.973, 6.503], [4.716, 5.544, 7.764], [0.816, 0.919, 10.729], [10.43, 6.488, 9.219], [6.643, 5.344, 6.102], [5.637, 10.237, 9.025], [2.336, 6.854, 8.42], [2.965, 3.714, 7.646], [6.07, 1.26, 8.657], [7.216, 3.428, 11.759], [5.955, 0.517, 13.932], [10.417, 3.417, 6.713], [4.815, 8.59, 6.706], [10.069, 5.841, 17.42], [9.85, 0.458, 8.746], [9.929, 9.336, 11.235], [5.04, 1.273, 15.011], [1.977, 2.503, 12.501], [1.871, 7.224, 10.991], [3.967, 4.629, 5.439], [7.546, 1.38, 8.01], [0.984, 8.976, 9.311], [6.23, 7.563, 16.13], [3.644, 0.997, 6.921], [3.87, 9.921, 6.491], [9.304, 4.615, 6.482], [4.52, 3.202, 11.83], [1.226, 3.705, 5.73], [8.979, 6.013, 9.756], [8.734, 3.896, 11.999], [8.76, 9.914, 6.664], [3.258, 1.998, 5.674], [0.096, 10.17, 9.964], [5.758, 8.207, 10.89], [5.931, 2.155, 9.959], [4.997, 1.934, 19.487], [0.562, 0.564, 13.288], [2.073, 2.758, 8.598], [9.635, 7.466, 20.871], [3.01, 9.191, 24.778], [8.297, 3.862, 21.345], [8.238, 7.825, 22.948], [1.258, 8.076, 25.063], [1.076, 7.772, 22.831], [0.318, 4.429, 17.758], [2.828, 3.434, 19.943], [1.611, 6.318, 20.654], [8.352, 5.286, 22.825], [4.784, 2.353, 22.616], [4.635, 10.179, 22.602], [2.946, 0.874, 22.47], [2.817, 6.65, 22.466], [1.967, 9.662, 16.136], [10.009, 0.164, 26.166], [8.257, 4.261, 26.592], [4.756, 4.26, 26.6], [1.205, 1.725, 18.348], [8.26, 1.455, 26.541], [1.26, 9.515, 26.59], [2.752, 0.897, 20.536], [5.042, 8.694, 16.324], [1.308, 5.259, 23.02], [10.008, 9.191, 24.777], [8.257, 9.513, 26.592], [4.758, 6.704, 26.542], [3.01, 5.411, 26.168], [10.005, 1.414, 24.582], [3.01, 0.16, 26.169], [1.255, 6.705, 26.535], [8.218, 2.51, 22.966], [1.254, 1.456, 26.539], [10.179, 0.903, 22.541], [10.09, 6.281, 22.538], [3.521, 4.862, 21.859], [6.508, 0.162, 26.168], [3.011, 3.941, 24.777], [8.256, 2.825, 25.066], [6.297, 10.256, 20.859], [6.504, 3.942, 24.779], [3.01, 1.414, 24.586], [4.759, 9.512, 26.596], [1.523, 4.001, 21.433], [6.503, 6.665, 24.586], [8.284, 10.473, 22.58], [6.506, 9.193, 24.776], [1.419, 2.527, 22.807], [10.008, 6.663, 24.582], [8.257, 8.076, 25.066], [6.507, 5.41, 26.17], [6.998, 1.421, 18.893], [6.292, 4.712, 21.714], [8.244, 9.102, 21.127], [6.546, 7.761, 20.954], [-0.152, 0.487, 19.323], [1.261, 4.263, 26.592], [3.009, 6.664, 24.585], [4.762, 1.455, 26.544], [4.791, 7.479, 22.78], [8.26, 6.702, 26.536], [4.815, 3.655, 20.816], [6.691, 6.47, 22.546], [10.009, 3.939, 24.777], [4.758, 8.074, 25.067], [1.26, 2.825, 25.065], [10.009, 5.411, 26.165], [10.158, 4.633, 21.193], [6.545, 1.17, 22.43], [2.447, 7.592, 17.381], [4.757, 2.824, 25.069], [6.507, 1.416, 24.584], [7.718, 8.237, 16.13], [9.161, 1.995, 18.24], [0.785, 0.341, 15.12], [1.329, 9.231, 18.961], [0.614, 8.36, 16.96], [-0.137, 9.782, 21.038], [8.309, 10.021, 16.117], [6.144, 6.728, 17.507], [7.002, 2.336, 20.79], [7.399, 0.078, 14.55], [10.174, 9.188, 15.323], [5.2, 9.587, 13.533], [6.276, 4.76, 16.036], [4.121, 3.909, 14.578], [9.612, 3.581, 15.571], [10.121, 1.944, 20.843], [3.681, 8.964, 17.566], [7.068, 0.172, 17.31], [-0.05, 7.054, 18.494], [0.941, 8.039, 20.387], [2.956, 8.39, 21.213], [6.044, 7.038, 14.592], [1.373, 1.981, 15.806], [-0.037, 2.678, 17.029], [7.997, 4.365, 15.097], [7.947, 4.812, 19.549], [9.638, 1.048, 15.874], [5.228, 4.82, 19.235], [4.562, 8.764, 19.235], [3.547, 0.3, 17.792], [0.147, 6.7, 16.135], [3.206, 1.93, 18.702], [6.74, 3.035, 17.732], [8.383, 10.515, 19.67], [5.102, 3.112, 15.706], [6.714, 4.954, 18.147], [8.531, 5.465, 16.984], [9.789, 9.663, 17.681], [1.336, 10.459, 23.008], [5.756, 7.968, 12.886], [7.078, 2.876, 14.71], [4.884, 8.883, 21.135]]}, "run_times": ["melt and quench of 2 cells with the learned potential PET-MAD, 64 runs (186 atoms): 3,165 to 6,610 s each on 4 vCPUs (AMD EPYC, Intel Xeon).", "r²SCAN relaxation, 128 runs (186 atoms): 113 to 1,153 s each on 16 vCPUs (AMD EPYC, Intel Xeon).", "HSE06 single point, 4 runs (186 atoms): 591 to 1,228 s each on 16 vCPUs (AMD EPYC, Intel Xeon)."]}